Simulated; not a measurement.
{"property": "cleavage", "host": "RhSi", "host_structure": "B20", "plane": "(1 1 0)", "series": ["The cleavage of B20 RhSi", "The cleavage of B20 crystals on (1 1 0)"], "definition": "The work of separation is the energy to part the crystal at a cut, per unit area, and so is the sum of the two new faces' energies. The rigid one moves the two sides apart with no atom relaxed, and the traction is its slope with the opening. The cut is the one with the lowest relaxed work that was found in the plane's own cell, and the lowest work also counts any wider cell that was searched. Griffith's toughness is the stress intensity at which a sharp mode-I crack on this plane releases the lowest work, by anisotropic elasticity in plane strain. It is given as a range over the directions of the crack's front. It leaves out lattice trapping and plastic flow, so a ductile metal's real toughness is far higher. The z axis is the plane's normal, so a slab's upper face is (1 1 0).", "method": "r²SCAN in VASP 6.6.1 (a patched build), on 40 atoms that are 16.6 Å thick, in a cell of 4.68 × 6.62 Å, with about 12.5 Å of vacuum once they're apart. The learned potential PET-MAD ranked 21 cuts of the plane's own cell, and searched the lowest for other forms, in 184 relaxations from shakes and bursts of heat. No wider cell was searched. r²SCAN then relaxed the starts that are listed, and every value and structure here is DFT's. No atom was added or removed, and a reconstruction of a longer period would be missed. Proposed forms in which a layer peels off were left out, since in a metastable crystal they begin another phase. So were clean faces on which the search's heat or hard shakes had put an atom on another element's site, or sunk one metal below another, which takes diffusion. The slab's middle, with 10 of its atoms, was held as in the crystal. The rest was relaxed on 16 k-points, and the energy is on 48 k-points, with Methfessel–Paxton smearing of 0.2 eV and, where its faces differ, a dipole correction. A relaxation had that only if the slab has a gap and its two vacuum levels differ by over 1 eV. The closed cell has the same points in the plane, and its cut was opened by lengthening its third vector, with fewer points along that as it opens, which can move the curve's tail by up to 3% of the work. All values are from plane waves to 600 eV and the PAW datasets Rh_sv_GW and Si. Stresses were corrected for the basis's Pulay stress. Moments, parallel on each face, were tried on any d elements among the atoms that lose bonds. A magnetic state is given if it's over 4 meV lower, so where moments are just setting in, a traction can be too high by a few per cent of the peak. PBEsol, RPBE and r²SCAN+rVV10 repeated the key energies, and the traction at r²SCAN's peak, as single points on its structures, strained to their own lattices, but for r²SCAN+rVV10, which is on r²SCAN's. The other functionals had the starting moments of r²SCAN's magnetic states, and tried no others. Bader's charges are from critic2. Neighbours are listed out to 3.03 Å, or to 1.22 times the nearest one's distance if that is more, and gaps are those on the k-mesh. There is no spin–orbit coupling, zero-point motion or temperature.", "known_errors": "The main method missed its check against published measurements, most of them taken from abstracts or at second hand: Griffith's toughness was off by 64% (1.3 MPa√m) at the median of 12 measured planes of metallic crystals, and too low in 9, as plastic flow adds to the real one, and the order was right in 60% of the pairs whose measurements differ by over 30%. The plane of lowest toughness was one that is seen to cleave most readily in 36 of 47 crystals. In a sample of planes, a finer k-mesh or a thicker slab moved the work by under 1%, but by 3% where a face reconstructs deeply. Single points in a second code, our DFT code, on the same structures gave most works within 2%, and all within about 4%. With dispersion a slab still attracts its images: twice the vacuum raised such functionals' works by up to 0.013 J/m², which is 3% of a layered crystal's. A harder search of the wider cells was then added wherever a wider form competes, except in metallic elements, but such a plane may have a still lower one. The traction is that of the cut of the lowest rigid work, and on the learned potential another cut's peak is over 10% lower in 4% of planes.", "rigid_work_of_separation_J_per_m2": {"r2SCAN": 3.65, "PBEsol": 4.05, "RPBE": 3.0, "r2SCAN+rVV10": 4.3}, "relaxed_work_of_separation_J_per_m2": {"r2SCAN": 3.27, "PBEsol": 3.69, "RPBE": 2.66, "r2SCAN+rVV10": 3.92}, "agreement_on_the_lowest_work": "The methods span 1.26 J/m², or 37% of their mean size.", "peak_traction_GPa": {"r2SCAN": 30.0, "PBEsol": 31.3, "RPBE": 26.4, "r2SCAN+rVV10": 31.5}, "agreement_on_the_traction": "The methods span 5.1 GPa, or 17% of their mean size.", "opening_at_the_peak_r2SCAN_ang": 0.5, "Griffith_toughness_r2SCAN_MPa_sqrt_m": [0.96, 0.97], "stiffness_along_the_normal_r2SCAN_GPa": 376, "cut": {"bonds_broken_in_the_cell": "2 Rh–Si of 2.48 Å, 2 Rh–Si of 2.52 Å, 6 Rh–Si of 2.53 Å, 4 Rh–Rh of 2.89 Å, 8 Si–Si of 2.90 Å", "outermost_atoms": "1 Si on both faces", "gap_between_its_atomic_planes_ang": 0.44, "bonds_broken_per_nm2": 71.0, "rigid_work_per_broken_bond_r2SCAN_eV": 0.32}, "perfect_crystal_r2SCAN": {"space_group": "P2_13 (198)", "conventional_cell_to_which_the_indices_refer": {"a_ang": 4.682}, "atoms": [{"element": "Si", "neighbours_ang": "3 Rh at 2.481, 4 Rh at 2.525, 6 Si at 2.900", "bader_charge_e": 0.86}, {"element": "Rh", "neighbours_ang": "3 Si at 2.481, 4 Si at 2.525, 6 Rh at 2.891", "bader_charge_e": -0.86}]}, "rigid_opening_r2SCAN": {"columns": ["opening_ang", "energy_J_per_m2", "traction_GPa"], "rows": ["0 | 0.0 | 0.0", "0.15 | 0.144 | 17.4", "0.3 | 0.481 | 26.5", "0.45 | 0.909 | 29.8", "0.5 | 1.058 | 30.0", "0.6 | 1.357 | 29.4", "0.8 | 1.913 | 25.8", "1.05 | 2.478 | 19.2", "1.4 | 2.966 | 9.42", "1.9 | 3.278 | 4.02", "2.6 | 3.469 | 1.86", "3.6 | 3.59 | 0.67", "apart | 3.65 | –"]}, "starts_on_the_coarser_mesh_r2SCAN": [{"start": "the rigid cut", "work_J_per_m2": 3.27, "ended": "as the one given"}, {"start": "the rigid cut", "cut": {"bonds_broken_in_the_cell": "4 Rh–Si of 2.48 Å, 2 Rh–Si of 2.52 Å, 4 Rh–Si of 2.53 Å, 6 Rh–Rh of 2.89 Å, 6 Si–Si of 2.90 Å", "outermost_atoms": "1 Si on the upper face and 1 Rh on the lower", "shape": "it shares one atomic plane's atoms between the sides"}, "work_J_per_m2": 3.77}, {"start": "a shake of the best", "work_J_per_m2": 3.27}], "relaxed_slab_r2SCAN": {"work_function_eV": 5.06, "outermost_atoms_of_either_face": [{"element": "Si", "depth_ang": 0.0, "moved_outwards_ang": -0.13, "moved_sideways_ang": 0.12, "neighbours_ang": "1 Rh at 2.388, 1 Rh at 2.445, 1 Rh at 2.462, 1 Rh at 2.483, 1 Si at 2.715, 1 Si at 2.848", "bader_charge_e": 0.6}, {"element": "Rh", "depth_ang": 0.54, "moved_outwards_ang": -0.06, "moved_sideways_ang": 0.05, "neighbours_ang": "1 Si at 2.398, 1 Si at 2.438, 2 Si at 2.459, 1 Si at 2.483, 1 Rh at 2.834, 1 Rh at 2.855, 1 Rh at 2.875, 1 Rh at 2.925", "bader_charge_e": -0.74}, {"element": "Si", "depth_ang": 0.56, "moved_outwards_ang": -0.08, "moved_sideways_ang": 0.09, "neighbours_ang": "1 Rh at 2.402, 2 Rh at 2.438, 1 Rh at 2.538, 1 Rh at 2.623, 1 Si at 2.811, 1 Si at 2.835, 1 Si at 2.848", "bader_charge_e": 0.62}, {"element": "Rh", "depth_ang": 1.23, "moved_outwards_ang": -0.1, "moved_sideways_ang": 0.14, "neighbours_ang": "1 Si at 2.369, 1 Si at 2.391, 1 Si at 2.408, 1 Si at 2.437, 1 Si at 2.538, 2 Rh at 2.831, 1 Rh at 2.848, 1 Rh at 2.877, 1 Rh at 2.995", "bader_charge_e": -0.8}, {"element": "Rh", "depth_ang": 1.41, "moved_outwards_ang": 0.08, "moved_sideways_ang": 0.03, "neighbours_ang": "1 Si at 2.402, 1 Si at 2.415, 1 Si at 2.445, 1 Si at 2.509, 1 Si at 2.556, 1 Si at 2.604, 2 Rh at 2.851, 1 Rh at 2.880, 1 Rh at 2.928, 1 Rh at 2.995", "bader_charge_e": -0.81}], "structure": {"cell_ang": [[4.682, 0.0, 0.0], [0.0, 6.622, 0.0], [0.0, 0.0, 28.6]], "atoms_ang": ["Si -1.636 -1.543 6.378", "Rh -3.989 -0.962 6.922", "Si -0.654 1.070 6.940", "Rh -2.941 1.580 7.607", "Rh -0.692 3.318 7.786", "Rh -1.617 -0.705 8.614", "Si -3.083 3.858 8.324", "Si -3.929 -0.008 9.122", "Si -1.583 1.692 9.545", "Rh -3.991 2.340 10.175", "Si -0.719 4.354 10.175", "Rh -3.045 4.983 10.838", "Rh -0.707 6.644 11.199", "Rh -1.642 2.661 11.811", "Si -3.087 7.238 11.824", "Si -3.943 3.311 12.435", "Si -1.602 4.966 12.872", "Rh -3.967 5.611 13.481", "Si -0.740 7.668 13.481", "Rh -3.056 8.277 14.126", "Rh -0.715 9.933 14.493", "Rh -1.626 5.978 15.137", "Si -3.081 10.542 15.137", "Si -3.943 6.622 15.746", "Si -1.602 8.277 16.183", "Rh -3.983 8.927 16.807", "Si -0.746 10.972 16.794", "Rh -3.049 11.567 17.419", "Rh -0.704 13.228 17.780", "Rh -1.650 9.248 18.443", "Si -3.060 13.856 18.443", "Si -3.925 9.897 19.073", "Si -1.588 11.597 19.496", "Rh -3.958 12.294 20.004", "Si -0.741 14.353 20.294", "Rh -3.033 14.892 20.832", "Rh -0.600 16.630 21.011", "Rh -1.648 12.551 21.696", "Si -2.995 17.140 21.678", "Si -3.978 13.132 22.240"]}}, "run_times": ["r²SCAN relaxation of the crystal, in VASP (8 atoms): 1,737 s on 32 vCPUs (AMD EPYC).", "a search of cuts and their faces on the learned potential PET-MAD (40 atoms): 1,104 s on 16 vCPUs (Intel Xeon).", "r²SCAN relaxation of a slab, in VASP, 2 runs (40 atoms): 2,487 to 3,032 s each on 32 vCPUs (AMD EPYC).", "r²SCAN trial of moments, in VASP (40 atoms): 1,362 s on 32 vCPUs (AMD EPYC).", "r²SCAN relaxation of a slab, from a shake, in VASP (40 atoms): 2,834 s on 32 vCPUs (AMD EPYC).", "r²SCAN single point of a slab, in VASP, 4 runs (40 atoms): 389 to 3,291 s each on 32 vCPUs (AMD EPYC).", "r²SCAN single point of the closed cell, in VASP (40 atoms): 876 s on 32 vCPUs (Intel Xeon).", "r²SCAN single point of a partly opened cut, in VASP, 11 runs (40 atoms): 683 to 1,862 s each on 32 vCPUs (AMD EPYC, Intel Xeon).", "PBEsol relaxation of the crystal, in VASP (8 atoms): 66 s on 32 vCPUs (AMD EPYC).", "PBEsol single point of the closed cell, in VASP (40 atoms): 571 s on 32 vCPUs (AMD EPYC).", "PBEsol single point of a slab, in VASP, 2 runs (40 atoms): 778 to 1,269 s each on 32 vCPUs (AMD EPYC, Intel Xeon).", "PBEsol single point of a partly opened cut, in VASP (40 atoms): 671 s on 32 vCPUs (AMD EPYC).", "RPBE relaxation of the crystal, in VASP (8 atoms): 128 s on 32 vCPUs (AMD EPYC).", "RPBE single point of the closed cell, in VASP (40 atoms): 661 s on 32 vCPUs (AMD EPYC).", "RPBE single point of a slab, in VASP, 2 runs (40 atoms): 939 to 1,254 s each on 32 vCPUs (AMD EPYC, Intel Xeon).", "RPBE single point of a partly opened cut, in VASP (40 atoms): 1,120 s on 32 vCPUs (Intel Xeon).", "r²SCAN+rVV10 single point of the closed cell, in VASP (40 atoms): 1,501 s on 32 vCPUs (Intel Xeon).", "r²SCAN+rVV10 single point of a slab, in VASP, 2 runs (40 atoms): 1,712 to 1,922 s each on 32 vCPUs (Intel Xeon).", "r²SCAN+rVV10 single point of a partly opened cut, in VASP (40 atoms): 1,330 s on 32 vCPUs (AMD EPYC).", "r²SCAN phonons and stiffness of the unstrained crystal, in VASP (32 atoms): 4,764 s on 32 vCPUs (AMD EPYC)."]}